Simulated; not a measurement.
{"material": "amorphous Y₅₄Si₂₇Ti₁₂Hf₇ oxide", "nominal_atomic_percent": {"Hf": 2.56, "O": 63.37, "Si": 9.89, "Ti": 4.4, "Y": 19.78}, "how_its_cells_were_made": "The learned potential PET-MAD-S 1.6 cooled 6 melts of about 101 atoms (starting temperature 3700 to 4400 K) at 81 to 96 K/ps, with its pressure corrected to DFT's, to 45% of their starting temperature, and then to 300 K in a few ps. VASP, in r²SCAN+rVV10 without spin, then relaxed each glass's atoms and volume at 0 K. Springs kept the hot anions from pairing. So fast a quench leaves more disorder than a real glass has, and the composition may really crystallise or unmix.", "cell": "Number 5 of 6. One cell's values scatter about the glass's.", "atoms_in_the_cell": {"Hf": 3, "O": 64, "Si": 10, "Ti": 4, "Y": 20}, "structure": {"method": "A learned potential's quench, last relaxed in r²SCAN+rVV10 by our DFT code.", "cubic_cell_side_angstrom": 10.948, "positions_angstrom": {"Hf": [[5.21, 5.67, 7.02], [5.92, 9.79, 1.83], [1.51, 1.6, 1.49]], "O": [[10.67, 6.2, 4.61], [2.95, 3.52, 9.43], [4.58, 10.18, 9.37], [5.04, 5.81, 2.45], [6.4, 1.22, 6.04], [1.41, 3.58, 1.11], [10.47, 1.65, 0.8], [2.6, 10.9, 4.49], [2.79, 1.34, 7.58], [7.04, 6.82, 1.14], [8.48, 1.21, 4.09], [1.22, 5.44, 10.12], [0.71, 10.45, 1.54], [6.38, 3.55, 4.72], [9.11, 8.43, 8.28], [8.8, 1.16, 9.69], [7.79, 9.71, 2.64], [1.43, 7.79, 6.83], [7.52, 4.74, 10.27], [5.26, 0.73, 1.23], [0.62, 0.07, 6.61], [6.52, 9.76, 6.95], [9.86, 3.57, 9.96], [10.63, 5.56, 7.65], [0.58, 3.04, 6.31], [8.24, 8.34, 5.6], [5.8, 3.36, 1.97], [5.57, 8.14, 3.01], [5.67, 3.53, 7.29], [9.73, 6.51, 10.43], [4.77, 8.47, 0.29], [4.2, 2.39, 5.26], [3.37, 5.47, 0.44], [5.56, 10.82, 3.69], [1.34, 5.94, 1.99], [7.53, 6.29, 3.67], [1.43, 10.21, 8.91], [9.9, 8.37, 1.65], [6.54, 8.11, 9.1], [10.25, 9.7, 4.12], [0.26, 1.65, 9.12], [10.39, 9.29, 10.38], [7.13, 6.32, 6.98], [5.76, 2.76, 10.53], [2.98, 9.73, 6.96], [2.64, 7.76, 9.09], [3.14, 1.92, 2.77], [0.4, 1.86, 3.35], [2.52, 5.26, 7.58], [2.13, 4.16, 4.18], [9.28, 4.52, 1.81], [8.71, 3.34, 7.18], [2.35, 7.68, 4.11], [4.94, 5.52, 9.1], [2.69, 0.98, 0.0], [8.54, 0.33, 7.04], [3.59, 9.82, 2.08], [9.4, 3.78, 4.55], [4.28, 5.35, 5.33], [1.56, 8.19, 0.67], [4.2, 7.42, 6.99], [7.71, 1.78, 1.41], [6.85, 9.81, 10.92], [6.32, 1.08, 8.59]], "Si": [[5.64, 9.13, 9.99], [6.17, 2.05, 1.02], [10.08, 1.97, 10.24], [1.78, 5.11, 0.7], [1.99, 10.91, 7.56], [6.37, 6.77, 2.67], [2.9, 8.18, 7.54], [5.66, 2.68, 5.88], [6.91, 0.34, 7.34], [0.2, 9.04, 0.88]], "Ti": [[9.14, 4.94, 0.07], [7.58, 8.16, 7.29], [3.13, 5.29, 9.28], [3.84, 0.25, 3.24]], "Y": [[7.41, 10.33, 4.75], [5.61, 5.1, 0.31], [4.3, 3.97, 3.61], [3.24, 7.48, 2.22], [9.11, 5.26, 6.15], [0.31, 7.17, 8.89], [9.61, 0.25, 2.49], [8.39, 8.17, 10.7], [2.04, 2.06, 5.09], [10.15, 10.6, 8.54], [7.51, 2.95, 8.9], [1.23, 9.32, 5.03], [9.34, 7.71, 3.68], [2.82, 9.73, 10.66], [2.03, 5.97, 5.48], [9.69, 1.97, 5.8], [4.14, 1.62, 9.37], [0.8, 3.69, 8.3], [0.16, 4.34, 3.21], [7.85, 3.25, 3.15]]}}, "density": {"method": "The volume that VASP's r²SCAN+rVV10 gave after the learned potential's quench.", "known_error": "It was 4% from the measured density (root mean square) in 45 oxide glasses and dense films.", "g_per_cm3": 4.82}, "thermal_conductivity": {"method": "Calculated by the harmonic theory of Allen and Feldman, in r²SCAN+rVV10 without spin, by our plane-wave PAW DFT code. That relaxed the cell's atoms again at its volume, to 0.003 eV/Å, and found its force constants by perturbation theory, at 500 eV and Γ. They were interpolated to 4×4×4 wavevectors, with the long-ranged forces of the Born charges. A mode's diffusivity sums its couplings to the others by the heat flux, and we gave that sum's delta function a Gaussian's standard deviation of 1.1 meV, which is four spacings of the lower half of the modes. The modes have Bose–Einstein statistics, and the structure is frozen at every temperature. Anharmonicity, the long free paths of sound waves, any electrons' heat and a film's interfaces are left out.", "known_error": "It usually reads low, and it failed its check on films. For about 55 bulk oxide glasses at room temperature, it gave a median 0.8 of the measured value, and 0.65 to 1.1 for eight in ten. About a quarter of those were measured as diffusivities, which we multiplied by our own heat capacities. For 19 oxide and nitride films the median was 0.8 too, but that range was 0.5 to 1.6, and it predicted the changes between one laboratory's films no better than assuming none. In–Zn and In–Ga–Zn oxides read 0.45 to 0.75, and no oxide of Hf or Zr could be checked. Other temperatures are nearly unchecked, and the cold values can be much lower still, as Si₃N₄'s was at 100 K.", "at_300_k_w_per_m_k": 0.799, "along_x_y_and_z_at_300_k_w_per_m_k": [0.782, 0.818, 0.796], "by_temperature_w_per_m_k": {"100 K": 0.429, "150 K": 0.58, "200 K": 0.681, "250 K": 0.75, "300 K": 0.799, "400 K": 0.86, "500 K": 0.895, "600 K": 0.916}}, "dielectric_response": {"method": "Perturbation theory in r²SCAN+rVV10 by our DFT code, on a shifted 2×2×2 mesh, with the ions' part from the harmonic modes at Γ. One soft mode can dominate that part in a cell.", "known_error": "These weren't themselves checked against measurements. In 356 oxide cells both constants were a median 2% above those of a method in VASP, whose static constant erred by about 25% against measured oxides. That one was 1.6 to 1.8 times too high for five of nine films with much La or Zr, and only 0.4 to 0.6 of the four highest measured constants, those of Nb₂O₅, SrTa₂O₆, LaLuO₃ and a bismuth borate.", "electronic_dielectric_constant": 3.63, "static_dielectric_constant": 14.6, "mean_born_charges_e": {"Hf": 4.71, "O": -2.17, "Si": 3.2, "Ti": 4.12, "Y": 3.81}}, "run_times": ["r²SCAN+rVV10 relaxation, perturbation theory with a field and Allen–Feldman sums in our DFT code (101 atoms): 623 s on 16 vCPUs (AMD EPYC)."]}